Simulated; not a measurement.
{"material": "amorphous SiO₂/largely crystalline HfO₂ with an oxide layer of 75% In and 25% Ti", "family": "dipole layers between amorphous silica and largely crystalline hafnia", "design": {"dopant": "In", "codopant": "Ti", "share": 25}, "added_cations_1e14_per_cm2": {"In": 5.44, "Ti": 1.81}, "method": "Learned potentials made this structure. NEP89 quenched the two films, and PET-MAD relaxed them, and then, with every mass set to 25 u, melted the middle of the stack at 5000 K, held it at 3200 K for 4.5 ps, cooled it to 1400 K in 9 ps and then to 100 K, and relaxed it. r²SCAN at 500 eV (PAW, Γ point, dipole correction) then relaxed it for up to 12 steps, towards 0.12 eV/Å. Atoms tagged 0 stayed where the potentials put them, and those tagged 2 moved as one body. The undoped stacks' and crystalline oxides' values were calculated beforehand in the DFT code, with the same PAW files. A threshold shift is the vacuum step of a blank, which is the same stack with a layer of HfO₂, less this stack's.", "check_against_measurements": "This method missed its check: for six elements, differences between mean shifts were 0.32 V off, where 0.25 was allowed and predicting no change gives 0.44. That supports a large change's direction, and not its size. The other quantities are unchecked. No measured shift was compared for In. Measured with Ti alone, in other stacks: about +0.25 V for 1 nm of its oxide (Maeng et al., Applied Physics Letters 96, 082905, 2010).", "limits": "There is no silicon channel, gate metal or fixed charge, and the layer was put at the interface by hand. The potentials have no explicit long-range electrostatics. PET-MAD's energies favour large dipoles more than r²SCAN's do, so it probably exaggerates differences between layers. The slab's free faces can set its gap. The melt's height is fixed by an assumed volume for each oxide, which the added thickness mostly repeats.", "note": "This is one small glass. Its step scatters from glass to glass by 0.6 to 1.2 V, depending on the layer, so only the mean of many is a prediction. A state's shares are as the DFT code divides it among the atoms, and another division would give other shares.", "zero_of_the_shifts": "The blank only adds HfO₂ to HfO₂, which should shift nothing, yet its vacuum step lies 0.26 ± 0.05 V from that of the stack with no layer, for an unknown cause. So the zero of these shifts is unsure by about that much, and those from the blank were mostly more negative than the measured ones. This layer's mean shift is negative from the blank and positive from the stack with no layer, so the calculation doesn't show which way it moves a threshold.", "threshold_shift_of_all_cells_V": {"mean": -0.043, "standard_error": 0.065, "cells": 127, "mean_from_the_stack_with_no_layer": 0.22}, "r2SCAN": {"vacuum_step_hafnia_less_silica_eV": -1.771, "slab_gap_eV": 1.25, "highest_filled_state_shares": {"Si": 0.01, "O": 0.49, "Hf": 0.09, "Ti": 0.0, "In": 0.42}, "lowest_empty_state_shares": {"Si": 0.01, "O": 0.22, "Hf": 0.01, "Ti": 0.72, "In": 0.04}, "threshold_shift_V": 1.15, "largest_force_left_eV_per_angstrom": 0.504, "dopants": {"In": {"effective_coordination_number": 5.02, "oxygen_bond_angstrom": 2.2, "share_of_its_oxygens_on_Si": 0.54, "share_of_its_oxygens_on_Hf": 0.5}, "Ti": {"effective_coordination_number": 4.92, "oxygen_bond_angstrom": 1.888, "share_of_its_oxygens_on_Si": 0.6, "share_of_its_oxygens_on_Hf": 0.2}}, "Si_O_Si_bridges": 39, "oxygens_on_one_Si": 18, "O_O_bonds": 1}, "structure_from_the_learned_potentials": {"cell_angstrom": [10.5, 10.5, 29.0], "elements": "Si O O Si Si O O O O Si O O O Si O Si O Si O O O O Si O Si Si Si Si O O Si O O O Si Si Si Si O O O O Si O O O Si O O O O O O O O Si O O O O O O O O O Si O Si O Si O Si O O O Hf O O Hf O Hf Hf Hf O O Hf Hf O Hf O O O Hf O Hf O O O O O Hf Hf O O Hf O Hf O O O O O O Hf Hf O O Hf O O O O O Hf O Hf O O O Hf O Hf O O O Hf Hf O O Hf O O O O O Ti In O O O O O O In In In In Ti O O In O O O O", "tags": "011110101110101011011100011100110011010010000101001111111101111000100001212211212121211222211211112122212211112111122122121122222212211212112121111111111111111111111", "positions_angstrom": [[6.169, 8.598, 8.454], [8.054, 1.714, 16.123], [9.754, 3.197, 9.672], [9.891, 10.024, 10.872], [5.753, 9.097, 14.002], [3.147, 6.063, 6.695], [3.369, 7.217, 11.047], [7.966, 6.501, 5.951], [5.381, 8.333, 9.886], [8.689, 10.374, 13.623], [10.014, 10.142, 14.546], [3.481, 0.656, 8.114], [3.24, 3.311, 14.026], [1.668, 5.991, 7.385], [8.502, 1.512, 13.622], [1.436, 3.488, 6.086], [0.865, 10.412, 11.401], [2.342, 0.444, 11.752], [7.749, 8.847, 8.645], [3.609, 0.213, 18.353], [5.4, 1.238, 10.105], [0.809, 6.645, 11.333], [9.06, 3.06, 6.431], [9.16, 4.525, 7.076], [2.323, 1.757, 8.302], [8.933, 2.402, 14.923], [2.936, 4.81, 14.506], [2.144, 6.336, 10.444], [2.502, 4.258, 5.072], [5.231, 5.897, 5.295], [8.726, 7.765, 9.426], [7.299, 9.619, 14.088], [0.892, 1.212, 8.824], [1.892, 6.64, 8.864], [4.378, 8.504, 11.161], [6.488, 1.866, 16.547], [6.396, 6.218, 6.438], [0.713, 6.433, 12.941], [6.425, 4.864, 7.376], [9.197, 1.808, 7.465], [9.846, 5.497, 13.124], [5.918, 7.503, 7.294], [6.14, 3.351, 6.799], [2.119, 2.193, 6.75], [5.834, 2.175, 7.868], [3.015, 3.029, 8.987], [3.899, 4.96, 5.722], [3.449, 9.869, 11.212], [10.445, 3.09, 5.491], [4.702, 3.563, 6.05], [8.42, 3.978, 14.799], [6.537, 4.147, 12.423], [2.251, 4.741, 10.731], [7.544, 6.265, 14.337], [5.261, 8.498, 12.57], [3.039, 3.359, 10.549], [4.536, 3.674, 11.007], [9.182, 0.646, 9.936], [7.493, 2.953, 5.916], [4.4, 5.601, 14.485], [8.149, 6.681, 10.525], [9.93, 8.647, 10.036], [6.606, 2.8, 17.907], [9.209, 6.753, 8.282], [0.376, 6.528, 6.464], [5.028, 0.92, 8.533], [8.9, 9.838, 12.127], [9.854, 1.72, 8.947], [5.696, 10.062, 8.033], [9.309, 6.097, 6.834], [1.32, 4.409, 7.445], [9.002, 5.534, 14.511], [7.284, 10.071, 22.11], [7.152, 8.341, 18.261], [2.03, 2.335, 23.875], [5.534, 3.707, 22.4], [1.932, 1.005, 20.07], [8.956, 8.822, 16.519], [3.786, 6.29, 23.503], [4.365, 8.397, 17.864], [2.033, 3.705, 22.402], [5.672, 9.941, 18.723], [9.033, 8.957, 22.403], [3.142, 1.27, 15.789], [5.536, 5.145, 23.926], [7.146, 2.153, 19.851], [0.152, 7.113, 19.892], [7.282, 7.545, 21.918], [0.286, 6.292, 23.503], [0.281, 7.544, 21.918], [9.033, 7.586, 23.876], [5.449, 8.634, 20.286], [1.668, 10.013, 18.747], [5.535, 10.395, 23.926], [2.187, 4.506, 18.198], [10.498, 2.54, 15.164], [1.789, 6.087, 19.48], [6.139, 5.702, 16.674], [2.03, 7.585, 23.878], [8.959, 3.033, 20.18], [2.033, 8.956, 22.404], [7.285, 6.292, 23.502], [3.778, 7.544, 21.919], [10.355, 0.551, 18.741], [0.284, 1.042, 23.5], [0.283, 10.07, 22.112], [8.996, 9.56, 18.373], [5.651, 6.136, 19.812], [0.601, 3.384, 18.07], [2.882, 8.091, 15.671], [0.28, 2.294, 21.916], [3.808, 5.956, 18.117], [8.969, 6.121, 19.569], [0.332, 2.35, 19.725], [7.332, 7.179, 19.926], [9.033, 10.395, 23.926], [3.777, 2.294, 21.917], [4.174, 6.743, 16.258], [0.285, 4.821, 22.113], [2.034, 10.394, 23.927], [2.082, 3.507, 20.219], [5.531, 2.337, 23.872], [2.479, 0.675, 13.37], [3.859, 7.306, 19.705], [2.036, 5.144, 23.928], [3.784, 1.043, 23.501], [9.031, 2.337, 23.872], [3.784, 4.82, 22.113], [5.531, 7.586, 23.874], [9.034, 3.708, 22.4], [7.574, 0.398, 18.904], [7.284, 1.043, 23.499], [3.783, 10.07, 22.113], [5.428, 0.91, 20.068], [5.297, 1.632, 12.834], [5.533, 8.958, 22.402], [3.706, 1.991, 19.818], [7.279, 2.296, 21.916], [5.559, 3.434, 20.253], [3.716, 9.882, 16.301], [9.035, 5.145, 23.926], [8.987, 8.671, 20.249], [7.284, 4.822, 22.11], [2.225, 8.641, 20.16], [2.574, 5.092, 16.093], [4.061, 1.686, 14.197], [5.497, 4.561, 18.384], [3.759, 3.248, 18.222], [0.635, 7.813, 13.699], [2.483, 1.978, 11.214], [7.589, 3.48, 11.637], [5.758, 0.429, 16.864], [1.916, 5.498, 13.497], [1.142, 0.914, 15.032], [0.33, 8.297, 15.637], [7.518, 7.366, 16.198], [8.817, 4.791, 10.423], [5.836, 2.502, 11.386], [9.677, 6.308, 15.758], [5.631, 8.085, 15.335], [6.245, 4.572, 14.543], [0.302, 8.405, 18.374], [5.646, 2.67, 15.385], [1.539, 9.962, 16.621], [4.7, 10.24, 14.506]]}, "structure_after_r2SCAN": {"cell_angstrom": [10.5, 10.5, 29.0], "elements": "Si O O Si Si O O O O Si O O O Si O Si O Si O O O O Si O Si Si Si Si O O Si O O O Si Si Si Si O O O O Si O O O Si O O O O O O O O Si O O O O O O O O O Si O Si O Si O Si O O O Hf O O Hf O Hf Hf Hf O O Hf Hf O Hf O O O Hf O Hf O O O O O Hf Hf O O Hf O Hf O O O O O O Hf Hf O O Hf O O O O O Hf O Hf O O O Hf O Hf O O O Hf Hf O O Hf O O O O O Ti In O O O O O O In In In In Ti O O In O O O O", "tags": "011110101110101011011100011100110011010010000101001111111101111000100001212211212121211222211211112122212211112111122122121122222212211212112121111111111111111111111", "positions_angstrom": [[6.169, 8.598, 8.454], [7.923, 1.511, 16.122], [9.732, 3.189, 9.684], [9.836, 9.966, 10.837], [5.657, 8.821, 14.026], [3.147, 6.063, 6.695], [3.278, 7.146, 11.048], [7.966, 6.501, 5.951], [5.333, 8.289, 9.856], [8.555, 10.132, 13.578], [9.893, 9.88, 14.478], [3.481, 0.656, 8.114], [3.107, 3.05, 13.994], [1.668, 5.991, 7.385], [8.35, 1.26, 13.615], [1.436, 3.488, 6.086], [0.801, 10.344, 11.382], [2.293, 0.334, 11.722], [7.749, 8.847, 8.645], [3.428, 0.052, 18.353], [5.376, 1.195, 10.097], [0.676, 6.431, 11.237], [9.06, 3.06, 6.431], [9.16, 4.525, 7.076], [2.323, 1.757, 8.302], [8.8, 2.163, 14.897], [2.705, 4.553, 14.39], [2.089, 6.244, 10.428], [2.502, 4.258, 5.072], [5.231, 5.897, 5.295], [8.701, 7.727, 9.433], [7.192, 9.357, 14.025], [0.892, 1.212, 8.824], [1.892, 6.64, 8.864], [4.321, 8.408, 11.138], [6.342, 1.617, 16.508], [6.396, 6.218, 6.438], [0.519, 6.205, 12.849], [6.425, 4.864, 7.376], [9.197, 1.808, 7.465], [9.567, 5.343, 12.884], [5.918, 7.503, 7.294], [6.14, 3.351, 6.799], [2.119, 2.193, 6.75], [5.834, 2.175, 7.868], [3.048, 2.998, 9.006], [3.899, 4.96, 5.722], [3.405, 9.781, 11.153], [10.445, 3.09, 5.491], [4.702, 3.563, 6.05], [8.305, 3.715, 14.661], [6.537, 4.057, 12.334], [2.25, 4.66, 10.704], [7.393, 6.0, 14.393], [5.168, 8.324, 12.544], [3.026, 3.265, 10.585], [4.492, 3.563, 11.125], [9.175, 0.619, 9.907], [7.493, 2.953, 5.916], [4.088, 5.436, 14.219], [8.125, 6.642, 10.512], [9.933, 8.601, 9.993], [6.387, 2.567, 17.858], [9.209, 6.753, 8.282], [0.376, 6.528, 6.464], [5.028, 0.92, 8.533], [8.802, 9.713, 12.044], [9.854, 1.72, 8.947], [5.696, 10.062, 8.033], [9.309, 6.097, 6.834], [1.32, 4.409, 7.445], [8.844, 5.275, 14.39], [7.074, 9.792, 22.062], [6.971, 8.357, 18.416], [1.82, 2.057, 23.828], [5.325, 3.428, 22.353], [1.722, 0.804, 20.031], [8.824, 8.512, 16.521], [3.576, 6.012, 23.456], [4.167, 8.244, 17.852], [1.824, 3.427, 22.355], [5.507, 9.772, 18.75], [8.824, 8.678, 22.355], [3.027, 1.025, 15.758], [5.327, 4.866, 23.879], [6.958, 1.981, 19.787], [-0.0, 6.926, 19.847], [7.073, 7.266, 21.871], [0.076, 6.013, 23.456], [0.071, 7.265, 21.871], [8.824, 7.308, 23.829], [5.175, 8.443, 20.276], [1.48, 9.815, 18.696], [5.326, 10.117, 23.878], [1.999, 4.322, 18.09], [10.368, 2.258, 15.145], [1.624, 5.868, 19.42], [5.547, 5.051, 16.367], [1.821, 7.307, 23.831], [8.774, 2.837, 20.176], [1.823, 8.677, 22.357], [7.076, 6.013, 23.455], [3.569, 7.265, 21.872], [10.182, 0.368, 18.679], [0.074, 0.764, 23.453], [0.074, 9.791, 22.065], [8.809, 9.362, 18.292], [5.427, 5.951, 19.761], [0.394, 3.219, 18.027], [2.67, 7.882, 15.614], [0.07, 2.015, 21.869], [3.601, 5.801, 18.002], [8.864, 5.872, 19.685], [0.131, 2.154, 19.649], [7.188, 6.918, 19.801], [8.824, 10.116, 23.879], [3.568, 2.015, 21.87], [3.991, 6.477, 16.072], [0.076, 4.542, 22.066], [1.825, 10.116, 23.879], [1.878, 3.281, 20.188], [5.322, 2.058, 23.824], [2.409, 0.468, 13.338], [3.665, 7.108, 19.603], [1.827, 4.865, 23.88], [3.575, 0.764, 23.454], [8.821, 2.058, 23.825], [3.574, 4.541, 22.065], [5.322, 7.308, 23.827], [8.824, 3.429, 22.353], [7.429, 0.278, 18.89], [7.075, 0.764, 23.452], [3.574, 9.791, 22.065], [5.251, 0.744, 20.075], [5.218, 1.458, 12.795], [5.324, 8.679, 22.354], [3.498, 1.772, 19.75], [7.07, 2.017, 21.868], [5.342, 3.24, 20.209], [3.58, 9.618, 16.268], [8.825, 4.867, 23.879], [8.844, 8.435, 20.218], [7.075, 4.544, 22.063], [1.988, 8.423, 20.148], [2.379, 4.84, 15.986], [4.012, 1.461, 14.221], [5.293, 4.37, 18.314], [3.535, 3.059, 18.182], [0.547, 7.595, 13.577], [2.435, 1.878, 11.198], [7.623, 3.298, 11.649], [5.62, 0.188, 16.857], [1.569, 5.109, 13.415], [1.038, 0.656, 14.967], [0.129, 8.036, 15.532], [7.476, 6.622, 16.598], [8.882, 4.762, 10.651], [5.825, 2.384, 11.43], [9.794, 5.943, 15.498], [5.448, 7.785, 15.297], [6.007, 4.355, 14.406], [0.131, 8.215, 18.338], [5.52, 2.342, 15.291], [1.405, 9.768, 16.598], [4.618, 10.008, 14.498]]}, "run_times": ["melt and quench of 2 cells with the learned potential PET-MAD, 64 runs (165 atoms): 2,012 to 5,506 s each on 4 vCPUs (AMD EPYC, Intel Xeon).", "r²SCAN relaxation, 127 runs (165 atoms): 102 to 1,129 s each on 16 vCPUs (AMD EPYC, Intel Xeon).", "HSE06 single point, 4 runs (165 atoms): 474 to 1,427 s each on 16 vCPUs (AMD EPYC, Intel Xeon)."]}